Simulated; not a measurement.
{"formula": "La2Pt4SnSb3", "space_group": "P-4m2", "property": "orbital make-up of the electronic states", "method": {"name": "r²SCAN, with Löwdin's projections of the states", "program": "our DFT code", "known_error": "In our tests on 61 crystals, our DFT code and VASP agreed within 0.05 eV on a centre and 1 point on a share nine times in ten, but another choice of orbitals often changes a share by 10 to 60% of itself, and typically moves a centre by 0.1 eV, or by 0.3 for an early metal's d and 0.7 for a metal's p."}, "notes": ["Our DFT code projects the states on free atoms' orbitals, made orthogonal by Löwdin's method, and our own script averages over energy, so counts and shares are approximate.", "A shell's centre is the mean energy of the middle 80% of its filled states, over all its element's atoms, and its marks are the means around their 10% and 90% points. Its count includes its share of the bonds, so a formally empty shell has one too.", "Energies are from the Fermi level, and states are counted down to −12 eV, or −17 for La 5d, Sn 5s, Sn 5p, Sb 5s and Sb 5p. A shell may have gaps between its marks, so its centre is a mean and needn't be a level. Weight in a distant band can pull a mark far out, and the centre too.", "Densities of states are of both spins, and are converged to about 5%, except beside narrow peaks and in dips. Those at the Fermi level are averaged over about 0.1 eV, so beside a steep edge they take in its tail.", "The rest of the states lies in shells that aren't named, such as most elements' outer s, or in no orbital, as between the atoms. Most metals' empty p shells aren't projected on, so their neighbours' counts and shares take in part of that weight.", "The d shell of La is wide enough to take in part of the neighbours' states, so its weight in the filled states and at the Fermi level can be too high.", "The f shell of La is empty in the free atom, so its count is mixed in from other states, and its weight in the filled states and at the Fermi level depends much on the projection.", "These states are calculated without spin–orbit coupling, which would split Pt 5d, Sb 5p and Sn 5p."], "structure": {"cell": {"a": 4.642, "c": 10.611}, "sites": [["La", "2g", 0, 0.5, 0.2368], ["Pt", "1a", 0, 0, 0], ["Pt", "1b", 0.5, 0.5, 0], ["Pt", "2g", 0, 0.5, 0.6266], ["Sn", "1c", 0.5, 0.5, 0.5], ["Sb", "1d", 0, 0, 0.5], ["Sb", "2g", 0, 0.5, 0.872]], "relaxed_in": "r²SCAN", "starting_structure": "a calculated one from the Alexandria database"}, "values": {"filled_shells": {"La 5d": {"electrons_per_atom": 2.1, "centre_eV": -2.65, "lower_mark_eV": -7.8, "upper_mark_eV": -0.4}, "La 4f": {"electrons_per_atom": 0.2, "centre_eV": -1.83, "lower_mark_eV": -5.1, "upper_mark_eV": -0.2}, "Pt 5d": {"electrons_per_atom": 9.1, "centre_eV": -3.76, "lower_mark_eV": -5.5, "upper_mark_eV": -1.8}, "Sn 5s": {"electrons_per_atom": 1.5, "centre_eV": -7.77, "lower_mark_eV": -10.3, "upper_mark_eV": -1.8}, "Sn 5p": {"electrons_per_atom": 2.7, "centre_eV": -3.72, "lower_mark_eV": -7.8, "upper_mark_eV": -0.8}, "Sb 5s": {"electrons_per_atom": 1.6, "centre_eV": -10.34, "lower_mark_eV": -11.6, "upper_mark_eV": -3.8}, "Sb 5p": {"electrons_per_atom": 3.4, "centre_eV": -4.2, "lower_mark_eV": -6.5, "upper_mark_eV": -0.9}}, "states_at_the_fermi_level_per_eV_per_atom": 0.43, "mean_states_per_eV_per_atom_in_ranges_from_the_fermi_level": {"−1.5 to 0 eV": 0.55, "−0.3 to 0 eV": 0.38, "0 to 0.3 eV": 0.39, "0 to 1.5 eV": 0.4}, "shares_at_the_fermi_level_percent": {"Pt 5d": 25, "La 5d": 24, "Sb 5p": 23, "Sn 5p": 7, "La 4f": 6, "Sb 5s": 4, "Sn 5s": 3, "the rest": 8}, "states_at_the_fermi_level_per_eV_per_atom_of_its_element": {"La 5d": 0.52, "La 4f": 0.12, "Pt 5d": 0.26, "Sn 5s": 0.11, "Sn 5p": 0.32, "Sb 5s": 0.051, "Sb 5p": 0.33}}, "ground_state": {"method": "r²SCAN", "program": "our DFT code", "energy_above_hull_meV_per_atom": 34, "magnetic_order": "none"}, "notes_on_the_results": {"notes": ["Within 1.5 eV of the Fermi level the density of states, per eV and atom and averaged over about 0.1 eV, is highest (0.98) at the upper end of that range. Within 1.5 eV of the Fermi level it is lowest (0.25) at +0.85 eV."]}, "run_times": {"this_property": ["Our DFT code, r²SCAN single point with density of states (10 atoms, 256 k-points, 1,372-point k-mesh for the density of states): 46 s on 16 vCPUs (AMD EPYC)."]}}